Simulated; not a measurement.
{"formula": "BiGaCl4", "space_group": "C2/c", "property": "electric field gradients and quadrupole couplings", "method": {"name": "r²SCAN+rVV10", "program": "dft", "known_error": "In our tests on 74 crystals, 83 quadrupole couplings of various elements lay typically 10% from the measured ones, and within 25% four times in five, though small ones can be far off."}, "notes": ["The gradients are for atoms at rest. Vzz is the tensor's principal value of largest size. A coupling is the size of eQVzz/h, for the isotope's tabulated quadrupole moment Q (Stone, IAEA, INDC(NDS)-0833, 2021, and for Bi arXiv:2503.19488). A site's number counts its element's sites in the structure's order. The gradients are calculated with harder PAW data than usual, which can change the gradients at elements other than Bi by about a tenth.", "Spin–orbit coupling is left out, which can move the gradients at and beside Bi. In our tests it moved some heavy elements' by next to nothing, and Bi's in Bi₂Se₃ by over half.", "The remaining notes are on the crystal's structure and ground state.", "Without spin–orbit coupling, the gap in r²SCAN+rVV10 of a compound of Pb, Bi or Po can be far wider than the real one, as it is in PbTe and Bi₂Te₃.", "With spin–orbit coupling a gap in r²SCAN+rVV10 is usually too narrow, so it needn't be nearer the real one than the gap without."], "caution": "Some of these results are doubtful; see the notes after them.", "structure": {"cell": {"a": 7.603, "b": 17.118, "c": 6.53, "beta": 117.59}, "sites": [["Ga", "4e", 0, 0.191, 0.25], ["Bi", "4e", 0, 0.4284, 0.25], ["Cl", "8f", 0.2295, 0.4477, 0.7145], ["Cl", "8f", 0.2365, 0.3193, 0.228]], "relaxed_in": "r²SCAN+rVV10", "starting_structure": "a guess, made by putting other elements into a known structure and scaling its cell"}, "values": {"sites": {"Ga": {"Vzz_1e21_V_per_m2": -1.38, "asymmetry": 0.86, "isotope": "69Ga", "quadrupole_coupling_size_MHz": 5.7, "highest_NQR_line_MHz": 3.18}, "Bi": {"Vzz_1e21_V_per_m2": -6.03, "asymmetry": 0.82, "Vzz_axis": "along b", "isotope": "209Bi", "quadrupole_coupling_size_MHz": 61.6, "highest_NQR_line_MHz": 9.68}, "Cl1": {"Vzz_1e21_V_per_m2": -9.96, "asymmetry": 0.16, "isotope": "35Cl", "quadrupole_coupling_size_MHz": 19.7, "highest_NQR_line_MHz": 9.88}, "Cl2": {"Vzz_1e21_V_per_m2": 9.05, "asymmetry": 0.11, "isotope": "35Cl", "quadrupole_coupling_size_MHz": 17.9, "highest_NQR_line_MHz": 8.95}}}, "ground_state": {"method": "r²SCAN+rVV10", "program": "dft", "energy_above_hull_meV_per_atom": 170, "magnetic_order": "none"}, "notes_on_the_results": {"notes": ["By Löwdin's projections, Bi's p orbital along the axis of Vzz holds 0.62 electrons, and the two across it 0.60 each on average. These counts move charge from anions to cations, so they compare only between sites with like neighbours, and to about 0.03 electron. In our tests an imbalance of under 0.2 electron followed the gradient poorly.", "Where the asymmetry is near 1, Vzz's sign and axis say little."]}, "run_times": {"this_property": ["r²SCAN+rVV10 single point with electric field gradients (12 atoms, 120 k-points, 800 eV cutoff): 54 s on 16 vCPUs (Intel Xeon).", "r²SCAN+rVV10 single point (12 atoms, 120 k-points): 7 s on 16 vCPUs (AMD EPYC).", "Together these used 16 vCPU-minutes."]}}